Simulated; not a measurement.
{"formula": "Ca2Ag3Zn4Al", "space_group": "P-4m2", "property": "Bader charges", "method": {"name": "r²SCAN, with Bader's analysis of the density", "program": "our DFT code", "known_error": "In our tests on over 100 crystals, our DFT code's and VASP's mean charges of an element differed by 0.01 e in the median, and by about 0.3 e at most, in perchlorates, where our DFT code's match a calculation with all the electrons."}, "notes": ["Sites are numbered by element in the order of the structure's list, and are given only where an element's atoms differ by 0.05 e or more.", "A Bader charge is not an oxidation state: in a salt it's usually smaller, and in an alloy it also counts how the atoms share the space.", "Our own script averages the atoms' charges, and gives any maximum of the density on a bond between two like atoms of a non-metal or metalloid to those atoms.", "Electrons between the atoms, as in an electride, count as an atom's unless the density has a maximum there."], "values": {"mean_charges_e": {"Ca": 1.42, "Ag": -0.81, "Zn": -0.27, "Al": 0.67}, "charges_of_unlike_sites_e": {"Ag1": -0.74, "Ag2": -0.84, "Zn1": 0.07, "Zn2": 0.06, "Zn3": -0.61}, "mean_basin_volumes_Å3": {"Ca": 14.7, "Ag": 25.2, "Zn": 19.5, "Al": 15.9}}, "structure": {"cell": {"a": 4.143, "c": 11.593}, "sites": [["Ca", "2g", 0, 0.5, 0.2442], ["Ag", "1a", 0, 0, 0], ["Ag", "2g", 0, 0.5, 0.6403], ["Zn", "1c", 0.5, 0.5, 0.5], ["Zn", "1d", 0, 0, 0.5], ["Zn", "2g", 0, 0.5, 0.8613], ["Al", "1b", 0.5, 0.5, 0]], "relaxed_in": "r²SCAN", "starting_structure": "a calculated one from the Alexandria database"}, "ground_state": {"method": "r²SCAN", "program": "our DFT code", "energy_above_hull_meV_per_atom": 60, "magnetic_order": "none"}, "run_times": {"this_property": ["Our DFT code, r²SCAN single point with Bader charges (10 atoms, 432 k-points): 51 s on 4 vCPUs (Intel Xeon)."]}}